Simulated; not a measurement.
{"formula": "Ca3CoMnO6", "space_group": "C2/c", "property": "band gap", "method": {"name": "HSE06, without phonons or spin–orbit coupling", "program": "dft", "known_error": "In our tests on 44 magnetic insulators of 3d metals, HSE06 missed the measured gap, mostly an edge of absorption, by 0.7 eV on average, and was usually too wide."}, "notes": ["The least direct gap is taken within one spin.", "Excitations within a partly filled d shell can absorb light far below this gap.", "Coordinates of k are in the reciprocal axes of the conventional cell.", "The remaining notes are on the crystal's structure and ground state.", "r²SCAN+U can choose the wrong magnetic order, or give one to a crystal that really has none.", "With a U, an order of the d orbitals can distort a crystal far more than it really does."], "structure": {"cell": {"a": 8.809, "b": 9.118, "c": 6.32, "beta": 92.64}, "sites": [["Ca", "4e", 0, 0.1107, 0.25], ["Ca", "8f", 0.1829, 0.43, 0.3877], ["Co", "4e", 0, 0.7454, 0.25], ["Mn", "4c", 0.25, 0.25, 0], ["O", "8f", 0.0644, 0.3508, 0.0434], ["O", "8f", 0.1309, 0.0844, 0.9156], ["O", "8f", 0.2333, 0.3142, 0.7137]], "relaxed_in": "r²SCAN+U (U = 2.3 eV on Co and 1.7 eV on Mn)", "starting_structure": "a measured one from the Crystallography Open Database"}, "values": {"band_gap_eV": 3.53, "gap_type": "indirect", "valence_top_at": "zone-boundary point k = (0, 1, 0)", "conduction_bottom_at": "Γ", "least_direct_gap_eV": 3.6, "least_direct_gap_at": "zone-boundary point k = (0, 1, 0)", "sizes_of_the_largest_moments_within_atomic_spheres_μB": {"Mn": 2.6, "Co": 2.58}}, "measured": ["Measured on Ca3CoMnO6 (R-3c): band gap 1.73 eV (film, UV-visible absorption)."], "ground_state": {"method": "r²SCAN+U", "program": "dft", "energy_above_hull_meV_per_atom": 0, "band_gap_eV": 2.52, "magnetic_order": "ferrimagnetic"}, "notes_on_the_results": {"notes": ["Both edges belong to the spin of the negative moments.", "The remaining notes are on the crystal's structure and ground state.", "The crystal's relaxation began in space group R-3c with 22 atoms in the primitive cell, and didn't keep that symmetry."]}, "run_times": {"this_property": ["HSE06 single point (22 atoms, 32 k-points, spin-polarised): 6.0 min on 16 vCPUs (AMD EPYC)."]}}